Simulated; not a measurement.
{"formula": "La2W2N5", "space_group": "P4/mmm", "property": "orbital make-up of the electronic states", "method": {"name": "r²SCAN, with Löwdin's projections of the states", "program": "our DFT code", "known_error": "In our tests on 61 crystals, our DFT code and VASP agreed within 0.05 eV on a centre and 1 point on a share nine times in ten, but another choice of orbitals often changes a share by 10 to 60% of itself, and typically moves a centre by 0.1 eV, or by 0.3 for an early metal's d and 0.7 for a metal's p."}, "notes": ["Our DFT code projects the states on free atoms' orbitals, made orthogonal by Löwdin's method, and our own script averages over energy, so counts and shares are approximate.", "A shell's centre is the mean energy of the middle 80% of its filled states, over all its element's atoms, and its marks are the means around their 10% and 90% points. Its count includes its share of the bonds, so a formally empty shell has one too.", "What a shell has below the lowest energy that is counted, as in the 2s bands of N, O and F, is left out, so its count can be short.", "Energies are from the Fermi level, and states are counted down to −12 eV. A shell may have gaps between its marks, so its centre is a mean and needn't be a level. Weight in a distant band can pull a mark far out, and the centre too.", "Densities of states are of both spins, and are converged to about 5%, except beside narrow peaks and in dips. Those at the Fermi level are averaged over about 0.1 eV, so beside a steep edge they take in its tail.", "The rest of the states lies in shells that aren't named, such as most elements' outer s, or in no orbital, as between the atoms. Most metals' empty p shells aren't projected on, so their neighbours' counts and shares take in part of that weight.", "The d shell of La is wide enough to take in part of the neighbours' states, so its weight in the filled states and at the Fermi level can be too high.", "The f shell of La is empty in the free atom, so its count is mixed in from other states, and its weight in the filled states and at the Fermi level depends much on the projection.", "These states are calculated without spin–orbit coupling, which would split W 5d."], "values": {"filled_shells": {"La 5d": {"electrons_per_atom": 1.4, "centre_eV": -3.92, "lower_mark_eV": -6.1, "upper_mark_eV": -1.2}, "La 4f": {"electrons_per_atom": 0.3, "centre_eV": -2.57, "lower_mark_eV": -5.3, "upper_mark_eV": -0.6}, "W 5d": {"electrons_per_atom": 3.7, "centre_eV": -4.54, "lower_mark_eV": -6.7, "upper_mark_eV": -0.7}, "N 2p": {"electrons_per_atom": 4.0, "centre_eV": -4.3, "lower_mark_eV": -6.6, "upper_mark_eV": -2.0}}, "states_at_the_fermi_level_per_eV_per_atom": 0.22, "mean_states_per_eV_per_atom_in_ranges_from_the_fermi_level": {"−1.5 to 0 eV": 0.24, "−0.3 to 0 eV": 0.21, "0 to 0.3 eV": 0.2, "0 to 1.5 eV": 0.3}, "shares_at_the_fermi_level_percent": {"W 5d": 52, "N 2p": 21, "La 5d": 9, "La 4f": 6, "the rest": 11}, "states_at_the_fermi_level_per_eV_per_atom_of_its_element": {"La 5d": 0.09, "La 4f": 0.062, "W 5d": 0.5, "N 2p": 0.084}}, "structure": {"cell": {"a": 4.01, "c": 7.61}, "sites": [["La", "1a", 0, 0, 0], ["La", "1b", 0, 0, 0.5], ["W", "2h", 0.5, 0.5, 0.2527], ["N", "1c", 0.5, 0.5, 0], ["N", "4i", 0, 0.5, 0.27]], "relaxed_in": "r²SCAN", "starting_structure": "a calculated one from the Alexandria database"}, "ground_state": {"method": "r²SCAN", "program": "our DFT code", "energy_above_hull_meV_per_atom": 5, "magnetic_order": "none"}, "notes_on_the_results": {"notes": ["Within 1.5 eV of the Fermi level the density of states, per eV and atom and averaged over about 0.1 eV, is highest (0.69) at the upper end of that range. Within 1.5 eV of the Fermi level it is lowest (0.11) at −0.45 eV."]}, "run_times": {"this_property": ["Our DFT code, r²SCAN single point with density of states (9 atoms, 405 k-points, 2,304-point k-mesh for the density of states): 11 s on 16 vCPUs (AMD EPYC)."]}}